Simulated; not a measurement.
{"material": "amorphous Zr₇₂Ta₂₈ oxide", "nominal_atomic_percent": {"O": 68.15, "Ta": 8.92, "Zr": 22.93}, "how_its_cells_were_made": "The learned potential PET-MAD-S 1.6 cooled 6 melts of about 100 atoms (starting temperature 4000 to 4500 K) at 87 to 98 K/ps, with its pressure corrected to DFT's, to 45% of their starting temperature, and then to 300 K in a few ps. VASP, in r²SCAN+rVV10 without spin, then relaxed each glass's atoms and volume at 0 K. Springs kept the hot anions from pairing. So fast a quench leaves more disorder than a real glass has, and the composition may really crystallise or unmix.", "cell": "Number 4 of 6. One cell's values scatter about the glass's.", "atoms_in_the_cell": {"O": 71, "Ta": 10, "Zr": 23}, "structure": {"method": "A learned potential's quench, last relaxed in r²SCAN+rVV10 by our DFT code.", "cubic_cell_side_angstrom": 10.923, "positions_angstrom": {"O": [[6.68, 6.18, 8.87], [4.68, 2.66, 4.18], [4.78, 8.6, 6.18], [0.92, 1.25, 0.48], [0.84, 4.94, 8.58], [10.86, 3.61, 10.74], [4.69, 3.19, 6.73], [7.45, 3.56, 10.9], [0.23, 10.01, 9.74], [10.88, 7.56, 3.12], [7.29, 7.6, 6.58], [2.15, 5.84, 10.42], [1.89, 3.13, 3.51], [6.08, 5.51, 3.99], [4.74, 9.29, 1.83], [4.87, 5.27, 0.27], [4.43, 2.7, 9.44], [3.73, 4.89, 4.67], [4.14, 7.83, 10.55], [6.92, 9.33, 0.49], [9.3, 1.52, 0.03], [4.07, 5.73, 8.59], [3.37, 9.23, 4.27], [2.19, 5.13, 1.8], [5.1, 6.04, 6.23], [6.11, 8.71, 9.1], [9.66, 9.06, 5.6], [2.08, 8.0, 1.4], [7.38, 6.67, 1.02], [2.9, 10.29, 0.29], [5.77, 3.36, 1.96], [7.18, 4.57, 6.48], [9.57, 4.18, 6.96], [6.6, 0.66, 9.53], [5.0, 0.78, 0.68], [8.15, 4.79, 2.55], [9.25, 1.66, 5.62], [2.28, 7.08, 4.46], [1.89, 6.06, 6.73], [9.6, 10.1, 0.93], [8.31, 8.52, 2.89], [10.28, 6.82, 6.96], [9.82, 0.26, 3.68], [7.55, 10.31, 4.6], [3.22, 2.57, 1.06], [4.38, 6.58, 2.46], [9.9, 7.48, 0.43], [1.62, 0.42, 5.22], [6.14, 8.2, 4.01], [8.39, 1.7, 2.32], [9.11, 2.05, 8.42], [1.07, 9.03, 6.32], [8.91, 6.73, 4.58], [9.11, 5.7, 9.39], [1.53, 3.15, 6.25], [6.84, 3.14, 8.46], [0.29, 5.28, 4.88], [0.76, 7.56, 9.32], [10.46, 10.9, 7.58], [7.16, 2.82, 4.84], [10.38, 5.22, 1.49], [3.91, 0.64, 6.37], [3.13, 8.15, 7.94], [3.29, 0.83, 3.13], [8.84, 8.28, 8.7], [6.21, 0.68, 3.04], [1.71, 1.64, 8.91], [10.63, 2.57, 2.33], [0.84, 10.26, 2.2], [4.15, 0.03, 9.02], [6.91, 1.23, 6.83]], "Ta": [[3.34, 6.65, 0.82], [5.5, 4.2, 5.32], [10.33, 0.62, 1.81], [7.95, 1.17, 4.07], [2.3, 6.52, 8.51], [4.77, 1.85, 2.25], [0.52, 4.6, 6.72], [7.78, 2.0, 9.83], [8.01, 2.77, 6.75], [7.93, 8.31, 4.92]], "Zr": [[5.17, 1.45, 7.87], [7.62, 7.76, 10.21], [1.35, 3.27, 1.39], [3.04, 1.21, 10.39], [10.86, 1.13, 9.38], [10.59, 8.84, 8.03], [5.41, 4.46, 9.46], [2.88, 2.05, 5.01], [8.44, 6.04, 7.49], [10.8, 5.67, 10.36], [2.88, 9.88, 2.42], [4.45, 7.11, 4.58], [0.25, 7.42, 5.06], [10.66, 10.92, 5.58], [0.36, 8.93, 0.54], [6.58, 9.59, 2.5], [3.08, 9.71, 6.18], [5.0, 9.78, 10.56], [9.11, 3.54, 1.33], [5.24, 7.44, 7.76], [9.18, 6.68, 2.41], [6.16, 5.32, 1.99], [2.04, 5.17, 3.78]]}}, "density": {"method": "The volume that VASP's r²SCAN+rVV10 gave after the learned potential's quench.", "known_error": "It was 4% from the measured density (root mean square) in 45 oxide glasses and dense films.", "g_per_cm3": 6.43}, "thermal_conductivity": {"method": "Calculated by the harmonic theory of Allen and Feldman, in r²SCAN+rVV10 without spin, by our plane-wave PAW DFT code. That relaxed the cell's atoms again at its volume, to 0.003 eV/Å, and found its force constants by perturbation theory, at 500 eV and Γ. They were interpolated to 4×4×4 wavevectors, with the long-ranged forces of the Born charges. A mode's diffusivity sums its couplings to the others by the heat flux, and we gave that sum's delta function a Gaussian's standard deviation of 1.1 meV, which is four spacings of the lower half of the modes. The modes have Bose–Einstein statistics, and the structure is frozen at every temperature. Anharmonicity, the long free paths of sound waves, any electrons' heat and a film's interfaces are left out.", "known_error": "It usually reads low, and it failed its check on films. For about 55 bulk oxide glasses at room temperature, it gave a median 0.8 of the measured value, and 0.65 to 1.1 for eight in ten. About a quarter of those were measured as diffusivities, which we multiplied by our own heat capacities. For 19 oxide and nitride films the median was 0.8 too, but that range was 0.5 to 1.6, and it predicted the changes between one laboratory's films no better than assuming none. In–Zn and In–Ga–Zn oxides read 0.45 to 0.75, and no oxide of Hf or Zr could be checked. Other temperatures are nearly unchecked, and the cold values can be much lower still, as Si₃N₄'s was at 100 K.", "cautions": ["Some of these results are doubtful; see the notes after them."], "at_300_k_w_per_m_k": 0.946, "along_x_y_and_z_at_300_k_w_per_m_k": [0.937, 0.954, 0.947], "by_temperature_w_per_m_k": {"100 K": 0.454, "150 K": 0.642, "200 K": 0.779, "250 K": 0.877, "300 K": 0.946, "400 K": 1.03, "500 K": 1.08, "600 K": 1.11}, "notes_on_the_results": {"cautions": ["In this cell, some interpolated modes away from Γ are imaginary, and are left out."]}}, "dielectric_response": {"method": "Perturbation theory in r²SCAN+rVV10 by our DFT code, on a shifted 2×2×2 mesh, with the ions' part from the harmonic modes at Γ. One soft mode can dominate that part in a cell.", "known_error": "These weren't themselves checked against measurements. In 356 oxide cells both constants were a median 2% above those of a method in VASP, whose static constant erred by about 25% against measured oxides. That one was 1.6 to 1.8 times too high for five of nine films with much La or Zr, and only 0.4 to 0.6 of the four highest measured constants, those of Nb₂O₅, SrTa₂O₆, LaLuO₃ and a bismuth borate.", "electronic_dielectric_constant": 4.7, "static_dielectric_constant": 25.8, "mean_born_charges_e": {"O": -2.54, "Ta": 6.01, "Zr": 5.24}}, "run_times": ["r²SCAN+rVV10 relaxation, perturbation theory with a field and Allen–Feldman sums in our DFT code (104 atoms): 584 s on 16 vCPUs (AMD EPYC)."]}